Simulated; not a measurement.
{"formula": "Sr2Mn3O8", "space_group": "C2/m", "property": "magnetic ground state among collinear orders", "method": {"name": "r²SCAN+U (U = 1.7 eV on Mn)", "program": "dft", "known_error": "On oxides and halides with a U in our tests, it told rightly whether a magnet has a net moment or is an antiferromagnet in 158 of 184, missed measured ordered moments by 0.3 μB on average, and gave an order to 10 of 11 that really have none. Its competing phases and elements may have used one too. Put on one zero, their energies agreed within 0.13 meV per atom in nine of ten, but about one magnetic run in fifty ended in another state."}, "notes": ["The moments are spins alone, and a site's is that within a sphere whose radius is about 0.4 of its atom's shortest bond.", "A label such as Mn1 counts that element's sites, in the structure's order.", "In our tests on oxides, the gap in r²SCAN with a U missed measured ones by 0.5 eV on average, and was about as often too wide as too narrow."], "caution": "Some of these results are doubtful; see the notes after them.", "structure": {"cell": {"a": 11.607, "b": 5.912, "c": 5.023, "beta": 109.32}, "sites": [["Sr", "4i", 0.2769, 0, 0.8282], ["Mn", "2a", 0, 0, 0], ["Mn", "4h", 0, 0.2578, 0.5], ["O", "4i", 0.0915, 0, 0.3971], ["O", "4i", 0.4006, 0, 0.5274], ["O", "8j", 0.0928, 0.2198, 0.8845]], "relaxed_in": "r²SCAN+U (U = 1.7 eV on Mn)", "starting_structure": "a calculated one from the Alexandria database"}, "values": {"magnetic_order": "antiferromagnetic", "kind_of_order_is_decided_in_this_method": true, "net_moment_μB_per_formula_unit": 0.0, "site_moments_μB": {"Mn1": [2.63, -2.63], "Mn2": [2.57, -2.57]}, "list_of_orders": [{"order": "the ground state's order (spins opposed in all of the Mn2–Mn2 pairs at 2.87 Å, all of the Mn1–Mn2 pairs at 2.94 Å, half at 5.70 Å, all of the Mn2–Mn2 pairs at 5.78 Å and half at 5.81 Å)", "energy_meV_per_magnetic_atom": -1.9}, {"order": "parallel spins", "energy_meV_per_magnetic_atom": 0}, {"order": "spins opposed in none of the Mn2–Mn2 pairs at 2.87 Å, half of the Mn1–Mn2 pairs at 2.94 Å, half at 5.70 Å, all of the Mn2–Mn2 pairs at 5.78 Å and none at 5.81 Å", "energy_meV_per_magnetic_atom": 0.1}]}, "ground_state": {"method": "r²SCAN+U", "program": "dft", "energy_above_hull_meV_per_atom": 17}, "notes_on_the_results": {"notes": ["By their coarse meshes of k-points, the list's energies can be several meV off.", "Spins are opposed in all of the Mn2–Mn2 pairs at 2.86 Å and in all of the Mn1–Mn2 pairs at 2.94 Å. The spins form alternating (110) layers, 1.3 to 2.5 Å apart.", "This is the lowest state found from 14 collinear starts. The list's distances and energies, per Mn, are from rougher runs with fewer k-points, on the structure relaxed from parallel spins. With the two compared states relaxed and with the full k-points, this state lies 2.6 meV per Mn below parallel spins. The list leaves out further states, from +0.1 up."]}}